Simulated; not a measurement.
{"formula": "KGe2V3O9", "space_group": "P6_3/mmc", "property": "lattice thermal conductivity", "of": {"temperature_K": 300}, "method": {"name": "the phonons' Boltzmann equation with three-phonon, four-phonon and isotope scattering but none by spins, and wave-like tunnelling between branches, on forces from r²SCAN+U", "program": "The DFT code, phono3py 4.13 and FourPhonon 1.3, with our own scripts for the force constants", "known_error": "In our tests near 300 K, some in PBEsol, crystals that were too anharmonic for this method or had imaginary modes came out at 0.3 to 4 times the measured value."}, "notes": ["The crystal is taken as perfectly ordered, and any mixing of its elements on one kind of site, as in a solid solution, would usually lower the conductivity, and greatly if their masses differ widely.", "An element's sites are numbered in the order in which the structure lists them.", "Wavevectors q are in the reciprocal axes of the conventional cell.", "The remaining notes are on the crystal's structure and ground state.", "In our tests on oxides, the gap in r²SCAN with a U missed measured ones by 0.5 eV on average, and was about as often too wide as too narrow.", "r²SCAN+U can choose the wrong magnetic order, or give one to a crystal that really has none."], "caution": "Some of these results are doubtful; see the notes after them.", "values": {"conductivity_W_per_m_K": null}, "structure": {"cell": {"a": 5.883, "c": 13.661}, "sites": [["K", "2c", "1/3", "2/3", 0.25], ["Ge", "4e", 0, 0, 0.1225], ["V", "6g", 0.5, 0, 0], ["O", "2b", 0, 0, 0.25], ["O", "4f", "1/3", "2/3", 0.5683], ["O", "12k", 0.1656, 0.3312, 0.0855]], "relaxed_in": "r²SCAN+U (U = 1 eV on V)", "starting_structure": "a calculated one from the Materials Project"}, "ground_state": {"method": "r²SCAN+U", "program": "dft", "energy_above_hull_meV_per_atom": 0, "magnetic_order": "antiferromagnetic"}, "notes_on_the_results": {"notes": ["The conductivity isn't settled, since the calculation gives its phonons a mean width of 10.5% of their frequencies, which is too wide for the method, whose limit is 8%. That width may be the method's error, since the crystal has stiff bonds, with phonons up to 1018 cm⁻¹, and where such bonds swing, as in a molecular ion, this method can overstate four-phonon scattering. Without four-phonon scattering, whose calculated rates are unsure once they are so high, the mean width would be 3.6%. The fitted force constants give no imaginary phonon.", "The mesh of phonons is too coarse for it. The solution itself came to 1.86 W/(m K), as a mean over directions. That and the figures below may be far off, and count as no values. In our tests, crystals that were too anharmonic mostly came out at 0.4 to 0.9 times their measured conductivities, but CuI at 4 times. The force constants were fitted to the forces in 22 randomly displaced supercells, with Born charges found by perturbation theory with PBEsol+U, on the crystal as relaxed in that, with a U of 2.4 eV on V.", "By direction, the solution came to 2.22 W/(m K) in the plane of a and b, and 1.12 along c. These values by direction aren't settled, since the mesh of phonons is too coarse for them.", "The forces are those of the antiferromagnetic state that was calculated, at 0 K. Its spins or orbitals then have less symmetry than the crystal, so the fit averages the force constants over their domains, and misses the harmonic forces by 2.5%. Heat that the spins carry is left out, and so is their scattering of phonons. That scattering would lower the lattice's part, above all where the spins are disordered. In our test at 300 K, MnF₂, MnO and MnTe, and NiO and Fe₂O₃ with a U, came out at 0.7 to 1.4 times their measured conductivities, but Cr₂O₃ at 3.4 times.", "The heat capacity is 2.25 MJ/(m³ K). In displacements as large as classical thermal motion's, the cubic forces are 16% of the harmonic ones. The strongest bonds set that figure, which says little of a loosely held atom. Over all the modes, most of which carry little heat, the phonons' widths are on average 10.5% of their frequencies, and would be 3.6% without four-phonon scattering. Four-phonon collisions make 32% of the scattering of those that carry the heat.", "Half of the heat is carried by phonons below 88 cm⁻¹, and nine tenths below 377, in a spectrum that reaches 1018 and whose widest gap runs from 791 to 971. Half is carried by free paths of over 5.0 nm, in modes that hold 1.4% of the heat capacity. Half is carried by phonons that are faster than 3.0 km/s, and half by those that live longer than 1.8 ps. These medians follow whichever modes still carry the heat, so more scattering can raise them.", "By frequency, in steps of 100 cm⁻¹ from zero, the shares of the heat are 53, 13, 18, 7, 4 and 4%, with 1% above 600. By branch, counted from the lowest at each wavevector, the first 6 carry 7, 26, 2, 5, 6 and 0%, and the other 84 together 53%.", "These are the 8 modes with the largest shares of the heat on this mesh of 147 wavevectors, each with its number of equivalent wavevectors, its frequency, speed and lifetime, and their joint share: branch 2 at q = (1/7, 0, 0), ×6, 38 cm⁻¹, 3.9 km/s, 24 ps, 20.0%; branch 1 at q = (1/7, 0, 0), ×6, 29 cm⁻¹, 3.2 km/s, 9.4 ps, 5.3%; branch 2 at q = (1/7, 0, 1/3), ×12, 48 cm⁻¹, 3.5 km/s, 4.3 ps, 5.0%; branch 4 at q = (1/7, 0, 0), ×6, 65 cm⁻¹, 6.2 km/s, 1.5 ps, 3.2%; branch 5 at q = (0, 0, 1/3), ×2, 56 cm⁻¹, 6.7 km/s, 3.1 ps, 3.0%; branch 9 at q = (1/7, 0, 0), ×6, 86 cm⁻¹, 5.0 km/s, 3.1 ps, 2.6%; branch 3 at q = (2/7, 0, 0), ×6, 60 cm⁻¹, 3.4 km/s, 5.0 ps, 2.2%; branch 30 at q = (2/7, 1/7, 1/3), ×24, 225 cm⁻¹, 2.3 km/s, 2.1 ps, 1.4%. The modes nearest Γ also stand for the longer waves that the mesh misses, so their shares, and those of the lowest frequencies, depend on the mesh. The four-phonon rates are sampled at random, so the lifetime and share of a mode that is scattered mostly that way can be far off.", "It would be 87% higher without four-phonon scattering, 3% higher with one isotope of each element, and 2% higher by relaxation times. The rise without four-phonon scattering is more than those collisions' share suggests, partly since it rests on modes with little other scattering, which are sampled coarsely. Tunnelling between modes gives 26% of it, or 0.48 W/(m K), which is left out of the shares of the heat above. Our own correction for the longest sound waves, which phono3py's mesh samples poorly, gives 11% of the conductivity. In grains of 100 nm, whose walls scatter every phonon, it is 1.62 W/(m K), or 87% as much. That includes 0.48 W/(m K) of tunnelling, which was calculated again with the walls' scattering added to the modes' widths. Of the heat in those grains, tunnelling aside, half is carried below 139 cm⁻¹ and nine tenths below 417, and the lowest three branches carry 26%. Tunnelling isn't calculated again for the mean values without four-phonon scattering and with one isotope of each element, but is held at 0.48 W/(m K).", "By the fitted force constants, the lowest optical mode at Γ is 54 cm⁻¹, moving the atoms mostly perpendicular to c, with 41% of its kinetic energy on V, 32% on O (24% on O3) and 26% on Ge; and the lowest mode of the waves that double the cell, at M, is 24 cm⁻¹, with 61% of its kinetic energy on O (41% on O1 and 15% on O3), 20% on V and 11% on Ge. Under 40 cm⁻¹ the fit can be off by tens of cm⁻¹, and can hide a weak instability. A mode can be low because its atoms are heavy, so these shares needn't show which atom is held most loosely.", "At 300 K its phonons are strongly damped. Heat then also shifts their frequencies, which is left out, and can change the value by a third or more. The widths and the four-phonon share may be too high, and the conductivity too low, since the crystal has stiff bonds, with phonons up to 1018 cm⁻¹, and where such bonds swing, as in a molecular ion, this method can overstate four-phonon scattering.", "A separate calculation of its harmonic spectrum, by frozen waves, found no imaginary mode at its own wavevectors.", "The remaining notes are on the crystal's structure and ground state.", "In its magnetic order, a distortion shifts atoms by up to 0.05 Å, which is averaged out in the structure that is given."]}, "run_times": {"this_property": ["Drawing of randomly displaced supercells: 4 s on 4 vCPUs (AMD EPYC).", "r²SCAN+U single point, 24 runs (spin-polarised): from 2.5 min (300 atoms, 1 k-point) to 12 min (300 atoms, 2 k-points) on 16 vCPUs, summing to 2.2 h.", "r²SCAN+U single point, 2 runs (300 atoms, 2×2×2 k-mesh, spin-polarised): 14 min each on 32 vCPUs (AMD EPYC).", "PBEsol+U single point, 2 runs (60 atoms, 12 k-points, spin-polarised): 48 to 60 s each on 4 vCPUs.", "PBEsol+U single point (60 atoms, 60 k-points, spin-polarised): 55 s on 16 vCPUs (AMD EPYC).", "PBEsol+U search for the lowest filling of the orbitals (60 atoms, 4 k-points, spin-polarised, light settings): 3.0 min on 16 vCPUs (AMD EPYC).", "PBEsol+U relaxation (60 atoms, 12 k-points, spin-polarised, 6 steps): 46 s on 16 vCPUs (AMD EPYC).", "PBEsol+U single point with band energies, 2 runs (60 atoms, 60 k-points, spin-polarised): 56 s (bands at 16 k-points) and 1.7 min (bands at 39 k-points) on 16 vCPUs (AMD EPYC).", "PBEsol+U DFPT permittivity and Born charges with their ground state (60 atoms, 36 k-points, 96-point k-mesh for the field's response in a reduced basis, spin-polarised): 59 min on 32 vCPUs (Intel Xeon).", "phono3py and FourPhonon, phonon Boltzmann transport with three-phonon scattering and randomly sampled four-phonon processes, after a fit of force constants to given forces (30 atoms, 147 three-phonon q-points): 2.7 min on 16 vCPUs (AMD EPYC).", "Together these used 85 vCPU-hours."]}}